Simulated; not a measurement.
{"reaction": "Rh(C5Me5)(chd) + H2 → RhH(chd) + C5Me5H", "what": "Exchange of C5Me5 in (1,3-cyclohexadiene)(pentamethylcyclopentadienyl)rhodium with H2, in the gas", "ligands": {"C5Me5": "pentamethylcyclopentadienyl", "chd": "1,3-cyclohexadiene"}, "about": "Each species is calculated as one uncharged molecule in vacuum, in its lowest form found, whatever its form in a real solid, liquid or vapour. Molecules are chosen to fill series, and some have never been made.", "series": ["Exchange of X in Rh(chd)X with H2, in the gas"], "method": {"program": "The DFT code, in Gaussian basis sets, with all electrons and scalar relativity (X2C).", "structures": "Shapes, conformers and spins were searched with the learned potential OrbMol-v2. The lowest few of each spin were then relaxed in PBE0-D3(BJ), which also gave the harmonic vibrations. That used x2c-TZVPPall on C and H, and the energies' basis on other atoms.", "energies": "Single points on those structures, each with a search for lower electronic states, in x2c-TZVPPall (quadruple zeta from K on) with added diffuse functions, and with no counterpoise correction. Open shells are unrestricted, and so is a singlet where that lowers it. Each species has the spin that is lowest in ωB97M-V, which is the main method. ωB97M(2) is a double hybrid. Its second-order term can fail badly for a partly filled d shell, above all in the first row.", "CCSD(T)": "On restricted Hartree–Fock orbitals, in x2c-TZVPPall, plus MP2's change on going to x2c-QZVPPall with added diffuse functions. Hf to Hg instead have cc-pwCVTZ-PP and cc-pwCVQZ-PP, with core potentials. The valence is correlated, with any shells just under it, and the rest is frozen. It isn't extrapolated to a complete basis.", "thermal_terms": "An ideal gas at 1 bar, of rigid rotors with PBE0-D3(BJ)'s unscaled harmonic vibrations. The entropy of modes under about 100 cm⁻¹ is damped by Grimme's formula. Only one conformer counts, so entropies and free energies of floppy molecules are rough. All the methods share these terms, and the spin–orbit shift.", "charges_and_bond_orders": "Intrinsic charges and spin populations come from the DFT code's own form of intrinsic atomic orbitals, and bond orders are Wiberg–Mayer indices in similar orbitals.", "spin_orbit_coupling": "Its shift is that of self-consistent two-component PBE0, in a triple-zeta basis with spin–orbit core potentials on heavy atoms. A light degenerate radical has its first-order lowering instead, and a free F, Cl or Br atom has its hydride's shift plus that lowering (an atom's from the DFT code's built-in PBE atom)."}, "check_against_measurements": "This reaction counts as unchecked, as the check had too few cases like it. On 30 measured exchange enthalpies (nearly all the mean, per ligand, of replacing all of a centre's halides, methyls or hydrides with HF or water), ωB97M-V is off by a mean of 5 kJ/mol (11%), and passes the marks that were set beforehand.", "check_of_the_search": "Of 139 random reactions that were searched again, with 2.5 times the effort and other random starts, 0 of 263 species and 2 of 32 saddles came out over 4 kJ/mol lower. The largest fall in a barrier was 41 kJ/mol (13%). The reaction enthalpies moved by a mean of 0.1 kJ/mol (0.04%). That leaves out 1 whose repeat hadn't ended.", "doubts": ["Some of these results are doubtful; see the notes after them."], "products_less_reactants": {"enthalpy_at_298_K_kJ_per_mol": {"ωB97M-V": 239.0, "PBE0-D3(BJ)": 242.0, "r²SCAN-D4": 245.3, "ωB97M(2)": 281.9, "CCSD(T)": 265.2}, "agreement": "The 5 values agree on its sign. They span 43 kJ/mol, or 18% of ωB97M-V's.", "its_parts_kJ_per_mol": {"ωB97M-V electronic energy": 229.2, "spin–orbit shift": -0.3, "PBE0-D3(BJ) zero-point energy": 16.9, "heating to 298 K": -6.9}, "PBE0-D3(BJ)_entropy_at_298_K_J_per_mol_K": 86, "ωB97M-V_Gibbs_energy_at_1_bar_kJ_per_mol": {"298 K": 213, "500 K": 195, "700 K": 178}, "D3(BJ)_dispersion's_part_of_PBE0's_value_kJ_per_mol": 27.9}, "barrier": {"path": "One step, in the reactant's spin, in which one molecule of the co-reactant binds to the centre, and passes a hydrogen to the leaving ligand's donor atom. No other mechanism was searched, and one may be faster. Oxidative addition followed by reductive elimination, a common path on a centre with d electrons to spare, wasn't searched.", "search": "It's the lowest found in 24 tries with the learned potential OrbMol-v2, refined in PBE0-D3(BJ). Only the potential's own saddle, which lies close by, was followed downhill to both sides.", "check_against_measurements": "This kind of step is unchecked, as the check had no such case. A check on 9 measured activation energies (of β-hydride elimination from alkyls of B, Al and Ga, and of the decay of SiH4, Si2H6 and GeH4) missed its marks, as only 5 gave a saddle in PBE0. With ωB97M-V added for such saddles, 9 of the same cases give one, and ωB97M-V is off by a mean of 10 kJ/mol (6.3%), and most on Si2H6, whose saddle lies under its products. Its changes between like molecules are 83% off, and too few are clear for a verdict.", "notes": ["In enthalpy the saddle lies below the separate products, so parting those takes more than this barrier."], "from_the_separate_reactants_to_the_saddle_without_tunnelling": {"enthalpy_at_298_K_kJ_per_mol": {"ωB97M-V": 188.2, "PBE0-D3(BJ)": 168.8, "r²SCAN-D4": 158.7, "ωB97M(2)": 198.3, "CCSD(T)": 190.1}, "agreement": "The 5 values agree on its sign. They span 40 kJ/mol, or 21% of ωB97M-V's.", "its_parts_kJ_per_mol": {"ωB97M-V electronic energy": 188.4, "spin–orbit shift": 0.0, "PBE0-D3(BJ) zero-point energy": 6.2, "heating to 298 K": -6.3}, "PBE0-D3(BJ)_entropy_at_298_K_J_per_mol_K": -111, "ωB97M-V_Gibbs_energy_at_1_bar_kJ_per_mol": {"298 K": 221, "500 K": 246, "700 K": 271}, "D3(BJ)_dispersion's_part_of_PBE0's_value_kJ_per_mol": -5.9}, "saddle_in_PBE0-D3(BJ)": {"imaginary_wavenumber_cm⁻¹": 1010, "breaking": [{"bond": "H–H", "length_Å": 1.172, "order": 0.28}, {"bond": "Rh–C", "length_Å": 2.635, "order": 0.07}], "forming": [{"bond": "C–H", "length_Å": 1.522, "order": 0.35}, {"bond": "Rh–H", "length_Å": 1.62, "order": 0.45}], "moving_hydrogen's_intrinsic_charge_e": 0.09, "centre's_intrinsic_charge_e": 0.51, "atoms_Å": "Rh 0.000 0.000 0.000; C 0.355 -3.126 1.792; C 0.617 -1.662 1.949; C 1.604 -0.932 1.130; C 2.657 -1.640 0.338; C 1.747 0.335 1.742; C 2.734 1.388 1.355; C 1.043 0.317 2.988; C 0.968 1.491 3.902; C 0.435 -0.913 3.160; C -0.556 -1.274 4.211; H 0.268 -3.405 0.741; H 1.170 -3.715 2.226; H -0.567 -3.423 2.291; H 2.238 -2.383 -0.343; H 3.339 -2.165 1.017; H 3.255 -0.945 -0.250; H 3.061 1.270 0.322; H 2.312 2.390 1.454; H 3.626 1.350 1.991; H 1.964 1.872 4.146; H 0.467 1.245 4.838; H 0.417 2.316 3.440; H -1.582 -1.044 3.895; H -0.524 -2.338 4.454; H -0.376 -0.723 5.134; C -1.478 -1.080 -2.338; C -0.005 -1.371 -2.639; C 0.905 -0.336 -2.042; C 0.526 0.985 -1.820; C -0.840 1.224 -1.460; C -1.627 0.053 -1.354; H -2.018 -0.825 -3.258; H -1.967 -1.969 -1.937; H 0.278 -2.352 -2.248; H 0.165 -1.424 -3.722; H 1.968 -0.539 -2.117; H 1.256 1.783 -1.755; H -1.186 2.210 -1.183; H -2.615 0.166 -0.921; H -1.044 0.181 1.225; H -0.561 -0.873 1.396"}}, "rates": {"method": "Transition-state theory for this one path, with no tunnelling or recrossing, for a free precursor molecule in 100 Pa of the co-reactant. It's capped where the step or its reverse would outrun the collisions of hard spheres 5 Å across. Oxidative addition followed by reductive elimination, a common path on a centre with d electrons to spare, wasn't searched. It's the forward rate alone, in the high-pressure limit, so a small molecule at a reactor's pressure can be far slower, and a surface far faster. The rates aren't checked against measurements, and an error of 10 kJ/mol changes one 8-fold at 300 °C. The methods share their entropies, whose error can be tenfold too, and isn't in the spread.", "200 °C": {"log10_of_the_rate_per_s": {"ωB97M-V": -16.8, "PBE0-D3(BJ)": -15.5, "r²SCAN-D4": -15.9, "ωB97M(2)": -19.9, "CCSD(T)": -18.1}, "spread_across_methods_in_powers_of_ten": 4.4, "in_ωB97M-V": {"set_by": "the saddle", "ΔH_kJ_per_mol": 186, "log10_of_the_prefactor_of_exp(−ΔH/RT)_per_s": 3.8}}, "300 °C": {"log10_of_the_rate_per_s": {"ωB97M-V": -13.2, "PBE0-D3(BJ)": -11.4, "r²SCAN-D4": -11.2, "ωB97M(2)": -14.5, "CCSD(T)": -13.3}, "spread_across_methods_in_powers_of_ten": 3.3, "in_ωB97M-V": {"set_by": "the saddle", "ΔH_kJ_per_mol": 185, "log10_of_the_prefactor_of_exp(−ΔH/RT)_per_s": 3.7}}, "400 °C": {"log10_of_the_rate_per_s": {"ωB97M-V": -10.6, "PBE0-D3(BJ)": -9.1, "r²SCAN-D4": -8.3, "ωB97M(2)": -11.4, "CCSD(T)": -10.8}, "spread_across_methods_in_powers_of_ten": 3.1, "in_ωB97M-V": {"set_by": "the saddle", "ΔH_kJ_per_mol": 185, "log10_of_the_prefactor_of_exp(−ΔH/RT)_per_s": 3.7}}}, "species": [{"species": "Rh(C5Me5)(chd)", "name": "(1,3-cyclohexadiene)(pentamethylcyclopentadienyl)rhodium", "formula": "C16H23Rh", "spin": "singlet", "spins_tried": ["singlet", "triplet"], "starts_relaxed": {"by the learned potential": 54, "by DFT, until clearly higher": 3}, "in_PBE0-D3(BJ)": {"bonds_to_the_centre": [{"ligand": "C5Me5", "count": 1, "binds": "by 5 of its 5 possible donor atoms", "distances_Å": {"Rh–C": [2.191, 2.191, 2.205, 2.208, 2.258]}, "sum_of_those_bonds'_orders": 1.14, "ligand's_intrinsic_charge_e": -0.3}, {"ligand": "chd", "count": 1, "binds": "by 4 of its 4 possible donor atoms", "distances_Å": {"Rh–C": [2.093, 2.094, 2.127, 2.128]}, "sum_of_those_bonds'_orders": 1.77, "ligand's_intrinsic_charge_e": -0.39}], "angles_degrees": {"C5Me5–Rh–chd": [177]}, "centre's_charge_e": {"intrinsic": 0.69, "Bader": 0.47}, "dipole_moment_D": 1.39, "highest_filled_level_eV": -5.11, "orbital_gap_eV": 4.8, "zero_point_energy_kJ_per_mol": 912.3, "entropy_at_298_K_J_per_mol_K": 571, "strongest_harmonic_infrared_bands_[cm⁻¹,km/mol]": [[3019, 160], [3036, 234], [3081, 35], [3106, 43], [3137, 119]], "atoms_Å": "Rh 0.000 0.000 0.000; C -0.731 -2.787 1.637; C 0.157 -1.598 1.511; C 1.369 -1.544 0.736; C 1.939 -2.662 -0.065; C 1.960 -0.270 0.942; C 3.264 0.196 0.395; C 1.117 0.467 1.847; C 1.412 1.825 2.385; C 0.031 -0.372 2.227; C -1.035 -0.037 3.211; H -0.782 -3.346 0.702; H -0.368 -3.473 2.410; H -1.748 -2.499 1.905; H 1.154 -3.282 -0.499; H 2.567 -3.310 0.556; H 2.555 -2.291 -0.884; H 3.486 -0.277 -0.561; H 3.268 1.275 0.238; H 4.084 -0.040 1.081; H 1.908 2.448 1.641; H 2.069 1.771 3.259; H 0.500 2.339 2.691; H -1.970 -0.546 2.976; H -0.745 -0.336 4.224; H -1.237 1.034 3.231; C -0.177 -0.327 -2.990; C 0.483 1.038 -2.787; C 0.157 1.579 -1.417; C -1.166 1.494 -0.890; C -1.780 0.225 -1.079; C -0.956 -0.720 -1.759; H -0.838 -0.318 -3.866; H 0.579 -1.091 -3.188; H 1.568 0.957 -2.885; H 0.160 1.749 -3.559; H 0.734 2.450 -1.115; H -1.627 2.267 -0.288; H -2.735 -0.020 -0.630; H -1.298 -1.752 -1.740"}}, {"species": "H2", "name": "hydrogen", "formula": "H2", "smiles": "[H][H]", "spin": "singlet"}, {"species": "RhH(chd)", "name": "(1,3-cyclohexadiene)hydridorhodium", "formula": "C6H9Rh", "spin": "singlet", "spins_tried": ["singlet", "triplet"], "starts_relaxed": {"by the learned potential": 46, "by DFT, until clearly higher": 5}, "in_PBE0-D3(BJ)": {"bonds_to_the_centre": [{"ligand": "H", "count": 1, "distances_Å": {"Rh–H": 1.598}, "bond_order": 0.71, "relaxed_force_constant_N_per_m": 198, "ligand's_intrinsic_charge_e": -0.27}, {"ligand": "chd", "count": 1, "binds": "by 4 of its 4 possible donor atoms", "distances_Å": {"Rh–C": [2.017, 2.061, 2.166, 2.308]}, "sum_of_those_bonds'_orders": 1.85, "ligand's_intrinsic_charge_e": -0.09}], "angles_degrees": {"H–Rh–chd": [133]}, "centre's_charge_e": {"intrinsic": 0.36, "Bader": 0.3}, "dipole_moment_D": 2.42, "highest_filled_level_eV": -5.79, "orbital_gap_eV": 4.12, "zero_point_energy_kJ_per_mol": 346.0, "entropy_at_298_K_J_per_mol_K": 349, "strongest_harmonic_infrared_bands_[cm⁻¹,km/mol]": [[420, 30], [828, 33], [1962, 391], [3023, 39], [3047, 29]], "atoms_Å": "Rh 0.000 0.000 0.000; H -0.462 -1.186 0.967; C 1.145 2.630 0.425; C 1.898 1.742 1.417; C 1.742 0.284 1.064; C 1.993 -0.139 -0.273; C 1.555 0.786 -1.287; C 0.900 1.934 -0.883; H 1.690 3.565 0.248; H 0.179 2.926 0.846; H 2.968 1.987 1.413; H 1.545 1.923 2.433; H 1.951 -0.426 1.856; H 2.444 -1.088 -0.534; H 1.559 0.483 -2.327; H 0.374 2.505 -1.641"}}, {"species": "C5Me5H", "name": "pentamethylcyclopentadiene", "formula": "C10H16", "smiles": "CC1=C(C)C(C)C(C)=C1C", "spin": "singlet"}], "notes_on_the_results": {"doubts": ["ωB97M-V's reaction energy is 26 kJ/mol below CCSD(T)'s 255 (both electronic), so the main value is unsure.", "The reaction energy by ωB97M(2) lies 37 kJ/mol outside the range of ωB97M-V, PBE0-D3(BJ) and r²SCAN-D4. Either side may be wrong, as where one determinant describes a species badly."]}, "run_times": ["search over shapes, conformers and spins, with the learned potential OrbMol-v2, 4 runs (2 to 40 atoms): 10 to 345 s each on 4 vCPUs (AMD EPYC).", "PBE0-D3(BJ) relaxations and vibrations, in the DFT code (40 atoms): 626 s on 16 vCPUs (AMD EPYC).", "single points in four functionals, with PBE0's charges and bond orders, in the DFT code, 2 runs (40 to 42 atoms): 393 to 489 s each on 16 vCPUs (AMD EPYC).", "PBE0-D3(BJ) relaxations and vibrations, in the DFT code (2 atoms): 3 s on 4 vCPUs (AMD EPYC).", "single points in four functionals, with PBE0's charges and bond orders, in the DFT code (2 atoms): 10 s on 4 vCPUs (AMD EPYC).", "PBE0-D3(BJ) relaxations and vibrations, in the DFT code, 2 runs (16 to 26 atoms): 76 to 281 s each on 8 vCPUs (AMD EPYC).", "single points in four functionals, with PBE0's charges and bond orders, in the DFT code, 2 runs (16 to 26 atoms): 93 to 414 s each on 8 vCPUs (AMD EPYC).", "PBE0 single points without and with spin–orbit coupling, in the DFT code, 2 runs (40 to 42 atoms): 42 to 53 s each on 16 vCPUs (AMD EPYC).", "CCSD(T) in a triple-zeta basis, and MP2 in a quadruple-zeta one, in the DFT code, 2 runs (40 to 42 atoms): 275 to 322 s each on one H200.", "PBE0 single points without and with spin–orbit coupling, in the DFT code, 2 runs (2 to 16 atoms): 3 to 19 s each on 4 vCPUs (AMD EPYC).", "CCSD(T) in a triple-zeta basis, and MP2 in a quadruple-zeta one, in the DFT code (2 atoms): 3 s on 4 vCPUs (AMD EPYC).", "CCSD(T) in a triple-zeta basis, and MP2 in a quadruple-zeta one, in the DFT code (16 atoms): 251 s on 16 vCPUs (AMD EPYC).", "PBE0 single points without and with spin–orbit coupling, in the DFT code (26 atoms): 14 s on 8 vCPUs (AMD EPYC).", "CCSD(T) in a triple-zeta basis, and MP2 in a quadruple-zeta one, in the DFT code (26 atoms): 394 s on 32 vCPUs (AMD EPYC).", "search for the saddle point, with the learned potential OrbMol-v2 (42 atoms): 1,243 s on 4 vCPUs (AMD EPYC).", "PBE0-D3(BJ) saddle search and vibrations, in the DFT code (42 atoms): 840 s on 16 vCPUs (AMD EPYC)."]}